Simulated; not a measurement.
{"formula": "CH5S", "space_group": "Cc", "property": "electric field gradients and quadrupole couplings", "method": {"name": "r²SCAN+rVV10", "program": "dft", "known_error": "In our tests on 74 crystals, 83 quadrupole couplings of various elements lay typically 10% from the measured ones, and within 25% four times in five, though small ones can be far off."}, "notes": ["The gradients are for atoms at rest. Vzz is the tensor's principal value of largest size. A coupling is the size of eQVzz/h, for the isotope's tabulated quadrupole moment Q (Stone, IAEA, INDC(NDS)-0833, 2021). A site's number counts its element's sites in the structure's order.", "Our tests had no ²H. Where water or a CH₃, NH₃ or NH₄ group turns, a measured coupling is an average, and can be far smaller."], "caution": "The crystal's structure or ground state is in some doubt; see the notes after the results.", "values": {"sites": {"C": {"Vzz_1e21_V_per_m2": 0.05, "asymmetry": 0.36}, "H1": {"Vzz_1e21_V_per_m2": 2.89, "asymmetry": 0.01, "isotope": "2H", "quadrupole_coupling_size_MHz": 0.2, "highest_NQR_line_MHz": 0.15}, "H2": {"Vzz_1e21_V_per_m2": 2.87, "asymmetry": 0.0, "isotope": "2H", "quadrupole_coupling_size_MHz": 0.198, "highest_NQR_line_MHz": 0.149}, "H3": {"Vzz_1e21_V_per_m2": 2.15, "asymmetry": 0.13, "isotope": "2H", "quadrupole_coupling_size_MHz": 0.149, "highest_NQR_line_MHz": 0.116}, "H4": {"Vzz_1e21_V_per_m2": 2.88, "asymmetry": 0.01, "isotope": "2H", "quadrupole_coupling_size_MHz": 0.199, "highest_NQR_line_MHz": 0.15}, "H5": {"Vzz_1e21_V_per_m2": 2.88, "asymmetry": 0.0, "isotope": "2H", "quadrupole_coupling_size_MHz": 0.199, "highest_NQR_line_MHz": 0.15}, "S": {"Vzz_1e21_V_per_m2": -25.5, "asymmetry": 0.5, "Vzz_axis": "at 85° to the line to its nearest atom, an H", "isotope": "33S", "quadrupole_coupling_size_MHz": 42.7, "highest_NQR_line_MHz": 22.3}}}, "structure": {"cell": {"a": 7.581, "b": 10.286, "c": 4.641, "beta": 120.52}, "sites": [["C", "4a", 0, 0.1447, 0], ["H", "4a", 0.0262, 0.2005, 0.2178], ["H", "4a", 0.117, 0.1689, 0.9386], ["H", "4a", 0.1552, 0.4081, 0.5853], ["H", "4a", 0.3495, 0.3317, 0.2885], ["H", "4a", 0.5083, 0.4588, 0.5549], ["S", "4a", 0.4811, 0.0219, 0.9419]], "relaxed_in": "r²SCAN+rVV10", "starting_structure": "a calculated one from the Alexandria database"}, "ground_state": {"method": "r²SCAN+rVV10", "program": "dft", "energy_above_hull_meV_per_atom": 53, "magnetic_order": "none"}, "notes_on_the_results": {"notes": ["By Löwdin's projections, S's p orbital along the axis of Vzz holds 1.89 electrons, and the two across it 1.19 each on average. These counts move charge from anions to cations, so they compare only between sites with like neighbours, and to about 0.03 electron. In our tests such counts followed large changes of a gradient, but not always those of about 10%.", "At C, H1, H2, H3, H4 and H5, a coarser mesh of k-points may change the gradient by up to a quarter, or by 0.04 × 10²¹ V/m² where it is small.", "The remaining notes are on the crystal's structure and ground state.", "The ground state's bands, in r²SCAN+rVV10, touch or overlap only slightly, and that functional can close a real gap."]}, "run_times": {"this_property": ["r²SCAN+rVV10 single point with electric field gradients, 2 runs (14 atoms): 12 s (576 k-points) and 24 s (1,280 k-points) on 16 vCPUs (Intel Xeon).", "r²SCAN+rVV10 single point (14 atoms, 576 k-points): 15 s on 16 vCPUs (Intel Xeon).", "Together these used 14 vCPU-minutes."]}}